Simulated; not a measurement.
{"formula": "Ca2BN2F", "space_group": "Pnma", "property": "refractive index and optical absorption", "method": {"name": "r²SCAN by independent particles, moved to HSE06's gap, without excitons, local fields, phonons or spin–orbit coupling", "program": "dft", "known_error": "In our tests on 54 crystals with direct gaps over 1.2 eV, it missed the refractive index measured below the gap by 3% on average, while Abbe numbers were about a quarter too high, and absorption near the edge was often only half the measured."}, "notes": ["Local fields, which are strong in a molecule or a molecular ion, would lower the index most along its bonds, and can halve the birefringence.", "The onsets rest on HSE06's gap, which is too narrow in such halides, and leave out excitons, which lower a real edge and so take back part of that error. In our tests on five, that gap lay from 1.5 eV under the measured edge of absorption to 0.3 above it.", "The remaining notes are on the crystal's structure and ground state.", "The gap in r²SCAN is typically 20 to 30% too narrow, by our tests."], "structure": {"cell": {"a": 9.153, "b": 3.649, "c": 9.946}, "sites": [["Ca", "4c", 0.0255, 0.25, 0.1568], ["Ca", "4c", 0.1755, 0.25, 0.526], ["B", "4c", 0.2355, 0.25, 0.8245], ["N", "4c", 0.1533, 0.25, 0.9368], ["N", "4c", 0.3216, 0.25, 0.7178], ["F", "4c", 0.4592, 0.25, 0.105]], "relaxed_in": "r²SCAN", "starting_structure": "a calculated one from the Materials Project"}, "values": {"refractive_index_at_long_wavelengths": 1.87, "electronic_permittivity": 3.5, "refractive_index_at_589_nm": 1.92, "refractive_index_at_589_nm_by_polarisation": {"along a": 1.9, "along b": 1.81, "along c": 2.03}, "birefringence_at_long_wavelengths": 0.191, "birefringence_at_589_nm": 0.219, "abbe_number": 27, "onset_of_direct_absorption_at_1_per_μm_eV": 4.71, "onset_above_band_gap_eV": 0.58, "onset_of_direct_absorption_at_10_per_μm_eV": 4.91, "direct_absorption_at_589_nm_per_μm": 0, "efficiency_of_an_ideal_solar_cell_0.5_μm_thick_by_direct_absorption_percent": 0.0}, "ground_state": {"method": "r²SCAN", "program": "dft", "energy_above_hull_meV_per_atom": 0, "magnetic_order": "none"}, "notes_on_the_results": {"notes": ["Every transition is moved up by 0.69 eV, which makes the least direct gap 4.13 eV, as in HSE06. That is also its band gap.", "The transition across r²SCAN's least direct gap, at Γ, is forbidden or nearly so: its Kane energy 2|p|²/m is under 0.01 eV. The first transition at that point whose mean Kane energy is 1 eV or more lies 1.82 eV higher.", "Direct absorption that is under 1 per μm, but can still matter in a thick piece, begins at the least direct gap of 4.13 eV.", "Some polarisation reaches 1 per μm at 4.69 eV, and at 4.86 eV all of them do, a spread of 0.17 eV. By axis, it is first reached at 4.86 eV along a, 4.80 eV along b and 4.69 eV along c.", "Up to 11 eV, the mean ε₂, smoothed, has peaks of 3.5 at 5.9 eV and 4.2 at 9.5 eV."]}, "run_times": {"this_property": ["HSE06 single point with band energies (24 atoms, 20 k-points, bands at 1 k-point): 2.4 min on 16 vCPUs (AMD EPYC).", "r²SCAN single point with independent-particle optics, 2 runs (24 atoms, 48 k-points): 26 s (1 k-point for the optics, 78 empty bands) and 7.2 min (112 empty bands) on 4 vCPUs (AMD EPYC).", "Together these used 68 vCPU-minutes."]}}